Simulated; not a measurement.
{"formula": "Cu2MgO3", "space_group": "Pmmn", "property": "shifts of the vibrations at Γ with pressure", "method": {"name": "harmonic modes at Γ, from force constants by displacements in r²SCAN, in cells with 2% less and more volume, with the shape and atoms relaxed, in the same magnetic order", "program": "The DFT code, with our own scripts for the modes and their slopes", "known_error": "We haven't tested a magnet's slopes against measurement, but in 14 insulators without moments, half of 62 measured slopes, all under 10 cm⁻¹ per GPa, were met within 0.4."}, "notes": ["A Grüneisen parameter is −d ln ν/d ln V, and a slope is that times the frequency over the bulk modulus, both at zero pressure and 0 K.", "In our tests, two codes' Grüneisen parameters differed by up to 0.15 for lines above 170 cm⁻¹, and mostly by up to 0.4 for those from 90 to 150, and none under 90 was compared. For a line near 90 cm⁻¹ that pressure softens fast, they were −5.9 and −4.4.", "Polar modes are taken at their transverse frequencies.", "The magnetic order lowers the symmetry, and so splits some lines. Their means are given.", "The remaining notes are on the crystal's structure and ground state.", "r²SCAN can choose the wrong magnetic order, or give one to a crystal that really has none."], "caution": "The crystal's structure or ground state is in some doubt; see the notes after the results.", "values": {"highest_mode_slope_cm-1_per_GPa": 3.1, "highest_mode_gruneisen_parameter": 0.53, "least_gruneisen_parameter_of_modes_from_50_cm-1": -0.1, "modes": [{"frequency_cm-1": 98, "symmetry": "Ag", "allowed_in": "Raman", "gruneisen_parameter": 0.9, "slope_cm-1_per_GPa": 0.9, "kinetic_energy_and_motion": "Cu 74%"}, {"frequency_cm-1": 146, "symmetry": "B2g", "allowed_in": "Raman", "gruneisen_parameter": -0.1, "slope_cm-1_per_GPa": -0.1, "kinetic_energy_and_motion": "Cu 57%, O 23%, Mg 20%"}, {"frequency_cm-1": 194, "symmetry": "Ag", "allowed_in": "Raman", "gruneisen_parameter": 0.84, "slope_cm-1_per_GPa": 1.6, "kinetic_energy_and_motion": "Mg 39%, Cu 33%, O 28%"}, {"frequency_cm-1": 254, "symmetry": "Ag", "allowed_in": "Raman", "gruneisen_parameter": 0.15, "slope_cm-1_per_GPa": 0.4, "kinetic_energy_and_motion": "Cu 62%, O 28%"}, {"frequency_cm-1": 334, "symmetry": "Ag", "allowed_in": "Raman", "gruneisen_parameter": 2.26, "slope_cm-1_per_GPa": 7.5, "kinetic_energy_and_motion": "O 59%, Mg 39%; stretches Mg–O"}, {"frequency_cm-1": 417, "symmetry": "Ag", "allowed_in": "Raman", "gruneisen_parameter": 0.59, "slope_cm-1_per_GPa": 2.4, "kinetic_energy_and_motion": "O 78%, Cu 22%; stretches Cu–O"}, {"frequency_cm-1": 545, "symmetry": "Ag", "allowed_in": "Raman", "gruneisen_parameter": 0.64, "slope_cm-1_per_GPa": 3.5, "kinetic_energy_and_motion": "O 93%; stretches Cu–O"}, {"frequency_cm-1": 568, "symmetry": "B3g", "allowed_in": "Raman", "gruneisen_parameter": 0.08, "slope_cm-1_per_GPa": 0.4, "kinetic_energy_and_motion": "O 80%, Cu 15%; stretches Cu–O"}, {"frequency_cm-1": 592, "symmetry": "B2g", "allowed_in": "Raman", "gruneisen_parameter": 0.76, "slope_cm-1_per_GPa": 4.4, "kinetic_energy_and_motion": "O 79%, Mg 21%; stretches Mg–O"}, {"frequency_cm-1": 592, "symmetry": "B1u", "allowed_in": "infrared", "gruneisen_parameter": 0.53, "slope_cm-1_per_GPa": 3.1, "kinetic_energy_and_motion": "O 82%, Cu 18%; stretches Cu–O"}], "other_modes_as_cm-1_and_gruneisen_parameter": [[97, 1.3], [110, 0.2], [142, 0.3], [175, 0.92], [217, 0.21], [220, 0.32], [231, 0.51], [244, 1.17], [274, 0.6], [306, 0.47], [310, 0.52], [327, 1.75], [332, 1.55], [342, 1.84], [405, 0.6], [450, 0.89], [455, 0.82], [482, 0.65], [483, 0.79], [491, 0.75], [496, 0.81], [523, 0.15], [585, 0.77]], "bulk_modulus_GPa": 101, "percent_change_of_axes_for_1_percent_of_volume": {"a": 0.07, "b": 0.39, "c": 0.54}}, "structure": {"origin_choice": 2, "cell": {"a": 4.001, "b": 9.381, "c": 3.184}, "sites": [["Cu", "4e", 0.25, 0.5867, 0.1652], ["Mg", "2a", 0.25, 0.25, 0.3809], ["O", "2b", 0.25, 0.75, 0.5238], ["O", "4e", 0.25, 0.0969, 0.8892]], "relaxed_in": "r²SCAN", "starting_structure": "a measured one from the Crystallography Open Database"}, "ground_state": {"method": "r²SCAN", "program": "dft", "energy_above_hull_meV_per_atom": 35, "magnetic_order": "antiferromagnetic"}, "notes_on_the_results": {"notes": ["A separate calculation of its harmonic spectrum, by frozen waves, found no imaginary mode at its own wavevectors.", "The remaining notes are on the crystal's structure and ground state.", "Without a U, the gap in r²SCAN of a compound with moments on an open d shell can be several times too narrow."]}, "run_times": {"this_property": ["r²SCAN relaxation in a fixed cell, 7 runs (24 atoms, 168 k-points, spin-polarised): from 53 s (1 step) to 2.2 min (4 steps) on 16 vCPUs, summing to 11 min.", "r²SCAN finite-difference Γ-point phonons with their ground state, 3 runs (24 atoms, 96 k-points, spin-polarised): 21 to 41 min each on 16 vCPUs, summing to 87 min.", "Together these used 26 vCPU-hours."]}}